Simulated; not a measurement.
{"formula": "CaCu", "space_group": "R-3m", "property": "orbital make-up of the electronic states", "method": {"name": "r²SCAN+rVV10, with Löwdin's projections of the states", "program": "our DFT code", "known_error": "In our tests on 61 crystals, our DFT code and VASP agreed within 0.05 eV on a centre and 1 point on a share nine times in ten, but another choice of orbitals often changes a share by 10 to 60% of itself, and typically moves a centre by 0.1 eV, or by 0.3 for an early metal's d and 0.7 for a metal's p."}, "notes": ["Our DFT code projects the states on free atoms' orbitals, made orthogonal by Löwdin's method, and our own script averages over energy, so counts and shares are approximate.", "A shell's centre is the mean energy of the middle 80% of its filled states, over all its element's atoms, and its marks are the means around their 10% and 90% points. Its count includes its share of the bonds, so a formally empty shell has one too.", "Energies are from the Fermi level, and states are counted down to −12 eV. A shell may have gaps between its marks, so its centre is a mean and needn't be a level. Weight in a distant band can pull a mark far out, and the centre too.", "Densities of states are of both spins, and are converged to about 5%, except beside narrow peaks and in dips. Those at the Fermi level are averaged over about 0.1 eV, so beside a steep edge they take in its tail.", "The empty d shell of Ca is projected on for the shares, and not for the counts.", "The d shell of Ca is wide enough to take in part of the neighbours' states, so its weight at the Fermi level can be too high."], "caution": "Some of these results are doubtful; see the notes after them.", "values": {"filled_shells": {"Cu 3d": {"electrons_per_atom": 9.9, "centre_eV": -3.2, "lower_mark_eV": -4.0, "upper_mark_eV": -2.3}}, "states_at_the_fermi_level_per_eV_per_atom": 0.54, "mean_states_per_eV_per_atom_in_ranges_from_the_fermi_level": {"−1.5 to 0 eV": 0.45, "−0.3 to 0 eV": 0.47, "0 to 0.3 eV": 0.61, "0 to 1.5 eV": 0.77}, "shares_at_the_fermi_level_percent": {"Ca 3d": 44, "Cu 3d": 6, "the rest": 50}, "states_at_the_fermi_level_per_eV_per_atom_of_its_element": {"Ca 3d": 0.47, "Cu 3d": 0.063}}, "structure": {"cell": {"a": 4.124, "c": 21.321}, "sites": [["Ca", "6c", 0, 0, 0.0876], ["Cu", "6c", 0, 0, 0.3329]], "relaxed_in": "r²SCAN+rVV10", "starting_structure": "a calculated one from the Alexandria database"}, "ground_state": {"method": "r²SCAN+rVV10", "program": "our DFT code", "energy_above_hull_meV_per_atom": 13, "magnetic_order": "none"}, "notes_on_the_results": {"notes": ["Within 1.5 eV of the Fermi level the density of states, per eV and atom and averaged over about 0.1 eV, is highest (1.07) at +0.85 eV. Within 1.5 eV of the Fermi level it is lowest (0.32) at −1.15 eV.", "The rest of the states lies in shells that aren't named, such as most elements' outer s, or in no orbital, as between the atoms. At the Fermi level it is so large that the named shells are a poor description. Most metals' empty p shells aren't projected on, so their neighbours' counts and shares take in part of that weight.", "The remaining notes are on the crystal's structure and ground state.", "The crystal lies 13 meV per atom above another structure of this formula, one from the Materials Project in space group Pnma."]}, "run_times": {"this_property": ["Our DFT code, r²SCAN+rVV10 single point with density of states, 2 runs (4 atoms, 10×10×10 k-mesh, 19×19×19 k-mesh for the density of states): 18 to 21 s each on 16 vCPUs (Intel Xeon).", "Of these, the runs added for the analysis of the shells (methods run: r²SCAN+rVV10) used 5.6 vCPU-minutes.", "Of these, the runs added for the analysis of the Fermi level (methods run: r²SCAN+rVV10) used 4.8 vCPU-minutes.", "A calculation may also rest on runs that weren't added for it."]}}